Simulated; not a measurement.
{"formula": "Ba3MgNb2O9", "space_group": "P-3m1", "property": "point defect", "of": {"defect": "La on Ba's site", "site": ["Ba", "1a", 0, 0, 0]}, "method": {"name": "HSE06 supercell at one k-point, with the atoms held where r²SCAN left them after a search in PBEsol, and corrected for its size", "program": "VASP 6.6.1, with our DFT code for the band gap and the permittivities, and pydefect 0.10.1 for the correction", "known_error": "Twenty donors' levels were 0.13 eV from measured ones on average, but the eight deeper than 0.1 eV were 0.3 off and the worst 1.2."}, "notes": ["Charges from +1 to −1 were calculated, in a supercell of 90 atoms whose images lie 10.0 Å apart. There, at one mean-value k-point, away from Γ, VASP relaxed nine defect structures with PBEsol, and then, with r²SCAN, the best at each charge that the defect held. A relaxation stops, often at its first step in the second functional, once it is predicted to gain under 4 meV more in the first or 8 meV in the second, and that gain is counted. One that runs out of steps may have up to 50 meV left. The size correction (after Kumagai and Oba) uses a static permittivity of 27 to 45 by axis. Of two sites it is on the one that is lowest at a charge of +1, by 0.05 eV in PBEsol. Its other charges were started only there, and on another site its levels may differ.", "Only the nearest neighbours are listed, so longer bonds may be left out.", "In such a compound of Nb, HSE06's gap may be too wide as well as too narrow, and the levels' depths err with it.", "The remaining notes are on the crystal's structure and ground state.", "In a wide-gap oxide of Ti, V, Nb, Ta, Mo or W, the gap in r²SCAN is typically 0 to 15% below the measured edge of absorption, by our tests."], "caution": "Some of these results are doubtful; see the notes after them.", "values": {"host_band_gap_eV": 4.27, "stable_charges": [1, 0], "further_charges_may_be_stable": true, "transition_levels": [{"charges": "+1/0", "above_valence_band_eV": null, "below_conduction_band_eV": null}]}, "structure": {"cell": {"a": 5.785, "c": 7.1}, "sites": [["Ba", "1a", 0, 0, 0], ["Ba", "2d", "1/3", "2/3", 0.3331], ["Mg", "1b", 0, 0, 0.5], ["Nb", "2d", "1/3", "2/3", 0.8212], ["O", "3e", 0.5, 0, 0], ["O", "6i", 0.1718, 0.8282, 0.6745]], "relaxed_in": "r²SCAN", "starting_structure": "a measured one from the Crystallography Open Database"}, "ground_state": {"method": "r²SCAN", "program": "our DFT code", "energy_above_hull_meV_per_atom": 0, "magnetic_order": "none"}, "notes_on_the_results": {"notes": ["VASP then ran HSE06 on three of the defect's structures and on the perfect cell, with the atoms held. Those are the states that were stable in r²SCAN or might become so, and the hybrid hasn't tested any other charge. The valence-band top is the perfect cell's highest level, moved by r²SCAN's step from its k-point to the true top, and the gap of 4.3 eV is HSE06's by our DFT code.", "As the Fermi level rises through the gap, the defect's charge goes from +1 to 0. (+1/0) isn't settled: at a charge of 0, the study in r²SCAN, with self-interaction taken out, traps its electron, and the hybrid binds it less than that study does, and by under 0.6 eV if at all, on a structure from that study. It isn't known whether the defect can turn negative.", "Counting from the valence-band top, the study from r²SCAN's energies, in the same gap, has (+1/0) at 3.94 eV. That study's energy at a charge of 0 isn't plain r²SCAN's, whose self-interaction tends to spread a carrier. The trapped electron's energy is taken from its orbital, as calculated in the same structure without that carrier. Not all of that study's levels are settled.", "At a charge of +1, it has 12 O at 2.70 to 2.89 Å, where Ba had 12 O at 2.89 Å.", "With self-interaction taken out, the study in r²SCAN traps an electron 0.34 eV from the conduction-band bottom, at a charge of 0. Methods can differ by half an eV or more on such a carrier, even on one structure.", "Where La has a partly filled d or f shell, its levels are less sure, since its structures and spins are r²SCAN's, and a hybrid too can misplace such a shell. At a charge of −1 the extra electrons spread widely from each of the search's usual starting structures that settled in PBEsol, whose conduction band lies too low. So four distorted starting structures were relaxed again at a k-point where that band lies 0.11 eV higher. None gave a settled structure with those electrons localised in the gap. A DX centre isn't ruled out.", "These further numbers aren't settled. A state at a charge of 0 isn't counted, since a carrier is bound less than in r²SCAN with its self-interaction taken out. If it is counted, then by HSE06's own states, at +1 and 0, (+1/0) lies 0.19 eV below the conduction-band bottom.", "No starting structure put a second electron into the first one's distortion, so a state with two may lie lower than any here, which would deepen its level or add one."]}, "run_times": {"this_property": ["Our DFT code, r²SCAN single point (15 atoms, 4×4×4 k-mesh): 8 s on 4 vCPUs (AMD EPYC).", "Our DFT code, HSE06 single point with band energies (15 atoms, 36 k-points, bands at 2 k-points): 39 s on 16 vCPUs (AMD EPYC).", "Our DFT code, r²SCAN single point with band energies (15 atoms, 100 k-points, bands at 4 k-points): 9 s on 4 vCPUs (AMD EPYC).", "Our DFT code, r²SCAN DFPT Γ-point phonons, permittivity and Born charges with their ground state (15 atoms, 4×4×4 k-mesh, further k-points of its own for the field's response): 44 s on 16 vCPUs (Intel Xeon).", "pydefect, finite-size charge corrections, 13 runs: 2 to 3 s each on 4 vCPUs, summing to 34 s.", "Its runs, timed or not, include those on the perfect crystal, and the semilocal search for the defect's structures."]}}